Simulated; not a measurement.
{"formula": "Tl2CeP2S7", "space_group": "P2_1/c", "property": "relaxed structure and formation energy", "method": {"name": "r²SCAN+rVV10", "program": "our DFT code", "known_error": "On compounds with a large volume per atom in our tests, it missed measured formation enthalpies by 0.06 eV per atom and volumes by 1.7% on average. Its competing phases and elements may have used any of our builds. Put on one zero, their energies agreed within 0.13 meV per atom in nine of ten, but about one magnetic run in fifty ended in another state."}, "notes": ["A learned potential took the relaxation's first steps, and DFT finished it. No distortion of lower symmetry was looked for, except any that an order of spins or orbitals brings, so the crystal may be unstable against one.", "The values with spin–orbit coupling rest on a further run, with no atom moved and the spins started along c. All the others leave it out. In our tests on six compounds, our DFT code and VASP differed by 0.01 eV per atom on average in the coupling's effect on the formation energy.", "The hull is built from a list of measured and predicted phases of these elements, in the same method. Most of those were relaxed by a learned potential and then loosely by DFT, which in a few left the potential's cell as it was.", "Without spin–orbit coupling, which lowers free atoms of Tl, Pb, Bi and Po, the cohesive energy is too high.", "A label such as Tl1 counts that element's sites, in the structure's order.", "r²SCAN leaves the 4f electron of trivalent Ce at the Fermi level, which can make an insulator a metal. A partly filled 4f shell has several states in r²SCAN, and a calculation can end in one that is up to 0.1 eV per atom above the lowest.", "r²SCAN+rVV10 can choose the wrong magnetic order, or give one to a crystal that really has none.", "The moment on Ce is the spin alone, without the orbital moment, which opposes the spin and is usually larger."], "caution": "Some of these results are doubtful; see the notes after them.", "values": {"formation_energy_eV_per_atom": -0.899, "energy_above_hull_meV_per_atom": 0, "cohesive_energy_eV_per_atom": 4.04, "band_gap_eV": 0.93, "gap_is_direct": true, "least_direct_gap_eV": 0.93, "density_g_per_cm3": 4.6, "volume_Å3_per_atom": 25.1, "magnetic_order": "ferromagnetic", "kind_of_order_is_decided_in_this_method": false, "net_moment_μB_per_formula_unit": 1.0, "formation_energy_with_spin_orbit_eV_per_atom": -0.87, "band_gap_with_spin_orbit_eV": 0.88, "dimensions_of_bonding": 3, "is_polar": false, "nearest_neighbours_Å": {"P–S": 2.01, "Ce–S": 2.89, "Tl–S": 3.14}, "neighbours": {"Tl1": "9 S at 3.14 to 3.66 Å", "Tl2": "10 S at 3.22 to 3.76 Å [2 more S at 4.44 to 4.52 Å]", "Ce": "8 S at 2.89 to 3.19 Å", "P1": "3 S (1 at 2.01 and 2 at 2.03 Å) and 1 P at 2.20 Å", "P2": "4 S (1 at 2.03, 2 at 2.04 and 1 at 2.06 Å)", "S1, S2, S3, S4 and S6": "1 P at 2.01 to 2.04 Å, 1 Ce at 2.89 to 3.19 Å and 3 Tl at 3.14 to 3.76 Å", "S5": "1 P at 2.06 Å, 2 Ce at 3.01 and 3.08 Å and 1 Tl at 3.35 Å", "S7": "1 P at 2.04 Å, 1 Ce at 2.93 Å and 3 Tl (1 at 3.19, 1 at 3.26 and 1 at 3.73 Å)"}, "shortest_distances_of_other_pairs_Å": {"Ce–P": 3.44, "Tl–P": 3.48}, "lowest_mixture_of_other_formulas": [{"formula": "TlCeP2S6", "space_group": "P2_1/c", "share_of_atoms": 0.417, "formation_energy_eV_per_atom": -0.965, "structure_is_from": "the Materials Project"}, {"formula": "Tl3PS4", "space_group": "Pnma", "share_of_atoms": 0.333, "formation_energy_eV_per_atom": -0.512, "structure_is_from": "the Materials Project"}, {"formula": "CePS4", "space_group": "I4_1/acd", "share_of_atoms": 0.25, "formation_energy_eV_per_atom": -1.267, "structure_is_from": "the Materials Project"}], "energy_above_that_mixture_meV_per_atom": -10}, "measured": ["Measured at 175 K: a = 9.270 Å, b = 6.675 Å, c = 20.486 Å and β = 108.41° (McGuire et al., Chemistry of Materials, 2005; COD 4000520). The relaxed volume is 0.2% larger. In the measured cell, the relaxed fractional coordinates put every atom within 0.06 Å of its measured place.", "Measured: volume 25.06 Å³/atom (175 K, diffraction)."], "structure": {"cell": {"a": 9.219, "b": 6.714, "c": 20.46, "beta": 107.95}, "sites": [["Tl", "4e", 0.1782, 0.0152, 0.3145], ["Tl", "4e", 0.2465, 0.5153, 0.4907], ["Ce", "4e", 0.3373, 0.0277, 0.6514], ["P", "4e", 0.034, 0.0074, 0.453], ["P", "4e", 0.4312, 0.5121, 0.334], ["S", "4e", 0.0494, 0.2445, 0.6005], ["S", "4e", 0.0734, 0.7484, 0.0997], ["S", "4e", 0.2178, 0.0003, 0.7661], ["S", "4e", 0.2622, 0.0229, 0.4885], ["S", "4e", 0.4111, 0.0577, 0.2175], ["S", "4e", 0.4486, 0.7458, 0.3994], ["S", "4e", 0.4758, 0.2376, 0.8935]], "relaxed_in": "r²SCAN+rVV10", "before_relaxation": {"source": "a measured one from the Crystallography Open Database", "space_group": "P2_1/c", "cell": {"a": 9.27, "b": 6.675, "c": 20.486, "beta": 108.41}, "sites": [["Tl", "4e", 0.1752, 0.008, 0.313], ["Tl", "4e", 0.2458, 0.5123, 0.4899], ["Ce", "4e", 0.3383, 0.0226, 0.6518], ["P", "4e", 0.0329, 0.0063, 0.4533], ["P", "4e", 0.4324, 0.5118, 0.3349], ["S", "4e", 0.0519, 0.2447, 0.6005], ["S", "4e", 0.0733, 0.7485, 0.0998], ["S", "4e", 0.2194, 0.0004, 0.7659], ["S", "4e", 0.2609, 0.0204, 0.4885], ["S", "4e", 0.4106, 0.0529, 0.2159], ["S", "4e", 0.4497, 0.7477, 0.3991], ["S", "4e", 0.4736, 0.238, 0.8943]]}}, "notes_on_the_results": {"notes": ["Its formula gives only the ratio of its atoms. Judged by their distances, some form P2S6 groups.", "Through its 9 S, Tl1 shares faces with 2 Tl, 2 Ce and 1 P, edges with 2 Tl, 1 Ce and 2 P, and corners with 6 Tl, 2 Ce and 2 P. Through its 10 S, Tl2 shares faces with 4 Tl and 2 Ce, edges with 4 P, and corners with 6 Tl, 4 Ce and 2 P. Through its 8 S, Ce shares faces with 4 Tl, edges with 1 Tl and 3 P, and corners with 6 Tl, 2 Ce and 2 P. Through its 3 S, P1 shares a face with 1 Tl, edges with 2 Tl and 1 Ce, and corners with 2 Tl and 1 Ce. Through its 4 S, P2 shares edges with 4 Tl and 2 Ce, and corners with 2 Tl and 1 Ce.", "The formation energy is relative to hcp Tl, fcc Ce, black P (measured enthalpies usually start from red P or else from white P, which lies higher) and orthorhombic S₈.", "Learned potentials relaxed some other structures of this formula and put them higher, and DFT didn't calculate them, so one may still be lower. The nearest is in space group C2/m, and is estimated to lie about 10 meV per atom higher.", "The relaxed crystal is itself among the listed phases, one from the Materials Project, and the Materials Project or the COD lists a sample in its space group.", "The magnetic order is undecided, since the runs disagree on how the lowest states rank.", "The band gap is direct, at the zone-boundary point k = (0.5, 0, 0). Both edges of the gap belong to the majority spin. Here k is in the reciprocal axes of the conventional cell.", "Beside the open 4f shell of trivalent Ce, the gap in r²SCAN+rVV10 usually opens at the 4f levels, and one of this size was typically a third of HSE06's in our tests."]}, "run_times": {"relaxation_and_ground_state": ["The learned potential PET-MAD, first guess at the structure, which DFT may not use (48 atoms): 18 s on 4 vCPUs (AMD EPYC).", "Our DFT code, r²SCAN+rVV10 single point, 13 runs (spin-polarised): from 3.8 min (48 atoms, 24 k-points, light settings) to 21 min (48 atoms, 8 k-points) on 16 vCPUs, summing to 87 min.", "Our DFT code, r²SCAN+rVV10 single point, 4 runs (spin-polarised): from 4.7 min (96 atoms, 12 k-points, light settings) to 1.8 h (96 atoms, 16 k-points) on 32 vCPUs, summing to 2.2 h.", "Our DFT code, r²SCAN+rVV10 relaxation, with its SCF unconverged, 4 runs (spin-polarised): from 6.1 min (48 atoms, 18 k-points) to 1.7 h (96 atoms, 16 k-points) on 16 vCPUs, summing to 2.3 h.", "Our DFT code, r²SCAN+rVV10 relaxation, 4 runs (spin-polarised): from 16 min (48 atoms, 36 k-points, 2 steps) to 3.5 h (96 atoms, 16 k-points, 4 steps) on 32 vCPUs, summing to 5.0 h.", "Our DFT code, r²SCAN+rVV10 single point, with its SCF unconverged (48 atoms, 48 k-points, spin-polarised): 14 min on 16 vCPUs (AMD EPYC).", "Our DFT code, r²SCAN+rVV10 single point, 3 runs (48 atoms, 18 k-points, light settings): from 16 s to 76 s (spin-polarised) on 16 vCPUs (AMD EPYC), summing to 2.3 min.", "Our DFT code, r²SCAN+rVV10 single point with band energies, with its SCF unconverged, 4 runs (48 atoms, 32 k-points, spin-polarised): from 12 min to 24 min (both of those: bands at 6 k-points) on 16 vCPUs (AMD EPYC), summing to 73 min.", "Our DFT code, r²SCAN+rVV10 single point with band energies, 2 runs (48 atoms, 32 k-points, spin-polarised): 14 min (bands at 56 k-points) and 14 min (bands at 6 k-points) on 32 vCPUs (AMD EPYC).", "Our DFT code, r²SCAN+rVV10 single point with band energies (48 atoms, 12 k-points, bands at 16 k-points, spin-polarised): 14 min on 16 vCPUs (AMD EPYC).", "Our DFT code, r²SCAN+rVV10+SOC single point with band energies, with its SCF unconverged (48 atoms, 12 k-points, bands at 16 k-points): 70 min on 16 vCPUs (AMD EPYC).", "Our DFT code, r²SCAN+rVV10+SOC single point with band energies (48 atoms, 12 k-points, bands at 16 k-points): 63 min on 16 vCPUs (AMD EPYC).", "Together these used 368 vCPU-hours."]}}